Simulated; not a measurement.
{"formula": "Ba2AgSb", "space_group": "Amm2", "property": "relaxed structure and formation energy", "method": {"name": "r²SCAN+rVV10", "program": "dft"}, "notes": ["A learned potential took the relaxation's first steps, and DFT finished it. No distortion of lower symmetry was looked for, except any that an order of spins or orbitals brings, so the crystal may be unstable against one.", "The values with spin–orbit coupling rest on a further run, with no atom moved. All the others leave it out.", "The hull is built from a list of measured and predicted phases of these elements, in the same method. Most of those were relaxed by a learned potential and then loosely by DFT, which in a few left the potential's cell as it was.", "In our tests the cohesive energies of 22 transition metals missed by 0.4 eV per atom on average, and a compound carries its elements' errors in proportion.", "A label such as Ba1 counts that element's sites, in the structure's order.", "The formation energy is relative to bcc Ba, fcc Ag and rhombohedral Sb."], "caution": "Some of these results are doubtful; see the notes after them.", "values": {"formation_energy_eV_per_atom": -0.813, "energy_above_hull_meV_per_atom": 96, "cohesive_energy_eV_per_atom": 3.42, "band_gap_eV": 0.0, "states_at_fermi_level_per_eV_per_atom": 0.07, "unenhanced_sommerfeld_coefficient_mJ_per_K2_per_mol_of_atoms": 0.17, "density_g_per_cm3": 5.64, "volume_Å3_per_atom": 37.13, "magnetic_order": "none", "formation_energy_with_spin_orbit_eV_per_atom": -0.814, "band_gap_with_spin_orbit_eV": 0.0, "states_at_fermi_level_with_spin_orbit_per_eV_per_atom": 0.08, "dimensions_of_bonding": 3, "is_polar": true, "nearest_neighbours_Å": {"Ag–Sb": 3.1, "Ba–Ag": 3.52, "Ba–Sb": 3.52}, "neighbours": {"Ba1": "4 Sb at 3.52 Å, 3 Ag (2 at 3.55 and 1 at 3.67 Å) and 6 Ba (2 at 4.24 and 4 at 4.47 Å)", "Ba2": "4 Ag at 3.52 Å, 3 Sb (2 at 3.58 and 1 at 3.63 Å) and 6 Ba (2 at 4.24 and 4 at 4.47 Å)", "Ag": "2 Sb at 3.10 Å (106° apart) and 7 Ba (4 at 3.52, 2 at 3.55 and 1 at 3.67 Å)", "Sb": "2 Ag at 3.10 Å (106° apart) and 7 Ba (4 at 3.52, 2 at 3.58 and 1 at 3.63 Å)"}, "lowest_mixture_of_other_formulas": [{"formula": "Ba5Sb3", "space_group": "P6_3/mcm", "share_of_atoms": 0.667, "formation_energy_eV_per_atom": -1.262, "structure_is_from": "the Materials Project"}, {"formula": "BaAg2", "space_group": "Imma", "share_of_atoms": 0.167, "formation_energy_eV_per_atom": -0.259, "structure_is_from": "the Materials Project"}, {"formula": "BaAg5", "space_group": "P6/mmm", "share_of_atoms": 0.167, "formation_energy_eV_per_atom": -0.147, "structure_is_from": "the Materials Project"}], "energy_above_that_mixture_meV_per_atom": 96}, "structure": {"cell": {"a": 4.943, "b": 4.76, "c": 12.625}, "sites": [["Ba", "2a", 0, 0, 0], ["Ba", "2b", 0.5, 0, 0.2729], ["Ag", "2a", 0, 0, 0.709], ["Sb", "2b", 0.5, 0, 0.5606]], "relaxed_in": "r²SCAN+rVV10", "before_relaxation": {"source": "a calculated one from the Alexandria database", "space_group": "Amm2", "cell": {"a": 5.019, "b": 4.819, "c": 12.77}, "sites": [["Ba", "2a", 0, 0, 0], ["Ba", "2b", 0.5, 0, 0.2728], ["Ag", "2a", 0, 0, 0.7087], ["Sb", "2b", 0.5, 0, 0.5602]]}}, "notes_on_the_results": {"notes": ["The states at the Fermi level are averaged over about 0.1 eV. Its bands overlap so little that this average may be what gives it most of them, so they and the Sommerfeld coefficient are only rough.", "Another structure of this formula, one from the Materials Project in space group Fm-3m, lies 47 meV per atom below the crystal. That structure has a formation energy of −0.861 eV per atom and 35.5 Å³ per atom, and is listed with 4 atoms in its primitive cell. On its own mesh of k-points, that structure's gap is 0.6 eV in r²SCAN+rVV10 (a full calculation, which looks between those k-points, may find it up to 1 eV narrower, or closed).", "No moments survive from a start with parallel spins.", "It has no gap, as the valence and conduction bands overlap, by at least 0.11 eV.", "With spin–orbit coupling it has no gap, as the valence and conduction bands overlap by at least 0.11 eV. Without it there is none, as they overlap by at least 0.11 eV. The two overlaps come from different k-points, so a change in them needn't all be the coupling's.", "Its bands, in r²SCAN+rVV10, touch or overlap only slightly, and that functional can close a real gap."], "on_the_method": {"known_error": "On compounds with a large volume per atom in our tests, it missed measured formation enthalpies by 0.06 eV per atom and volumes by 1.7% on average. Its competing phases and elements may have used any of our builds. Put on one zero, their energies agreed within 0.13 meV per atom in nine of ten, but about one magnetic run in fifty ended in another state."}}, "run_times": {"relaxation_and_ground_state": ["The learned potential PET-MAD, first guess at the structure, which DFT may not use (4 atoms): 12 s on 4 vCPUs (Intel Xeon).", "r²SCAN+rVV10 single point, 4 runs (4 atoms): from 4 s (72 k-points, light settings) to 9 s (288 k-points) on 4 vCPUs (AMD EPYC), summing to 26 s.", "r²SCAN+rVV10 relaxation, 2 runs (4 atoms): 12 s (270 k-points, 4 steps) and 16 s (120 k-points, 6 steps) on 4 vCPUs (AMD EPYC).", "r²SCAN+rVV10 single point with band energies, 3 runs (4 atoms, 160 k-points): from 6 s (bands at 18 k-points) to 10 s (bands at 168 k-points) on 4 vCPUs (AMD EPYC), summing to 22 s.", "r²SCAN+rVV10 single point with band energies (4 atoms, 160 k-points, bands at 834 k-points): 8 s on 16 vCPUs (AMD EPYC).", "r²SCAN+rVV10 single point with density of states (4 atoms, 972 k-points): 16 s on 16 vCPUs (AMD EPYC).", "r²SCAN+rVV10+SOC single point with density of states (4 atoms, 972 k-points): 45 s on 16 vCPUs (AMD EPYC).", "r²SCAN+rVV10+SOC single point with band energies (4 atoms, 972 k-points, bands at 12 k-points): 28 s on 16 vCPUs (Intel Xeon).", "Together these used 32 vCPU-minutes."]}}